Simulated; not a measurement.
{"formula": "K2UO4", "space_group": "I4/mmm", "property": "Bader charges", "method": {"name": "r²SCAN, with Bader's analysis of the density", "program": "our DFT code", "known_error": "In our tests on over 100 crystals, our DFT code's and VASP's mean charges of an element differed by 0.01 e in the median, and by about 0.3 e at most, in perchlorates, where our DFT code's match a calculation with all the electrons."}, "notes": ["Sites are numbered by element in the order of the structure's list, and are given only where an element's atoms differ by 0.05 e or more.", "A Bader charge is not an oxidation state: in a salt it's usually smaller, and in an alloy it also counts how the atoms share the space.", "Our own script averages the atoms' charges, and gives any maximum of the density on a bond between two like atoms of a non-metal or metalloid to those atoms.", "The values leave out spin–orbit coupling.", "The remaining notes are on the crystal's structure and ground state.", "Where empty 5f levels set the gap, that in r²SCAN can be far narrower than a hybrid functional's, and we haven't tested it against measurement.", "With spin–orbit coupling a gap in r²SCAN is usually too narrow, so it needn't be nearer the real one than the gap without."], "structure": {"cell": {"a": 4.34, "c": 13.2}, "sites": [["K", "4e", 0, 0, 0.3491], ["U", "2a", 0, 0, 0], ["O", "4c", 0, 0.5, 0], ["O", "4e", 0, 0, 0.146]], "relaxed_in": "r²SCAN", "starting_structure": "a measured one from the Crystallography Open Database"}, "values": {"mean_charges_e": {"K": 0.86, "U": 2.96, "O": -1.17}, "charges_of_unlike_sites_e": {"O1": -1.21, "O2": -1.13}, "mean_basin_volumes_Å3": {"K": 20.3, "U": 14.1, "O": 17.0}}, "ground_state": {"method": "r²SCAN", "program": "our DFT code", "energy_above_hull_meV_per_atom": 0, "magnetic_order": "none"}, "run_times": {"this_property": ["Our DFT code, r²SCAN single point with Bader charges (7 atoms, 288 k-points): 12 s on 4 vCPUs (AMD EPYC)."]}}